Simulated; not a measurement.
{"material": "amorphous Mg₀.₆Zr₀.₄O₁.₄ on Ge₇Sn", "family": "amorphous insulators on silicon, germanium and other cubic channels", "design": {"channel": "Ge7Sn", "host": "Mg", "guest": "Zr", "share": 0.4, "nitrogen": 0}, "what": "one periodic stack of amorphous Mg₀.₆Zr₀.₄O₁.₄ and Ge₇Sn(001), with two interfaces", "formula": "Mg36Sn12Zr24Ge76O100", "method": "A stack is periodic, with two abrupt interfaces on Ge₇Sn(001), and has no native oxide, interlayer, hydrogen or fixed charge. The insulator has just enough extra anions to take the electrons of the faces' cut bonds. The channel is an unstrained, ordered cell of eight atoms, and not a random alloy. The insulator was melted and quenched between the faces by the learned potential PET-MAD, with every mass set to 25 u, under restraints that keep the channel whole, its back bonds free of anions, the anions apart and the film unpolarised. Then r²SCAN relaxed it for up to about eight steps at one k-point, with the channel's inner planes held, and lined up the two sides by the potentials at their atoms. The insulator's edges are medians over 6 cells of the glass alone, which PET-MAD quenched and r²SCAN relaxed. They are from PBE0 with 1/ε∞ of exact exchange, in one snapshot of PET-MAD's zero-point and 300 K vibrations. The channel's edges are HSE06's at r²SCAN's lattice, with the valence edge raised as spin–orbit coupling raises r²SCAN's. The code is our DFT code, but for the channel's lattice and spin–orbit shift and the glass's ε∞, which are VASP's.", "check_against_measurements": {"summary": "This method failed its check, against internal photoemission from one group on 12 channels and photoemission from seven groups on silicon. Between channels, a change in the insulator's conduction edge over the channel's valence edge was 0.68 eV off (root mean square), where 0.5 was allowed and predicting no change gives 0.70. A change of insulator was 0.69 eV off for electrons, against 0.64, and 0.87 for holes, against 0.92. Without silica, both were about twice as far off as predicting no change. Against internal photoemission, the conduction edges of insulators other than silica lay 0.5 eV too low on silicon, on average, and 0.5 eV too high on germanium. Barriers for holes were 0.7 eV too high on average, and Al₂O₃'s and HfO₂'s on silicon 0.9 to 2.3 eV too high. Nine of the alloy channels weren't compared, SiGe among them. The channel's gap, which the barrier for electrons subtracts, is unchecked, as are the density, the permittivity and the bonds.", "properties": {}}, "caveats": ["The potential feels no long-range field, and it sets where the ions near the interface end up, and so the interface's dipole. Melting eight pairs again in r²SCAN moved their mean barriers by up to 0.7 eV, and the standard errors leave that out.", "A stack has a gap if r²SCAN gives it over 0.3 eV at its one k-point. The others are averaged in, and the mean is unsound if they are the majority.", "By our own rule, a cell is partly crystallised if its cations' strongest Bragg peak is over half a perfect crystal's. Glassy ones have 0.15 to 0.4 of it, and some lie between.", "The hybrid's gaps of these glasses can miss those of real films by about 2 eV either way. Silica's is 9.9 eV against a measured 8.9 (Afanas'ev and Stesmans, 2000)."], "caution": "Some of these results are doubtful; see the notes after them.", "this_stack": {"electron_barrier_ev": 3.454, "hole_barrier_ev": 2.545, "r2scan_gap_at_one_k_point_ev": 0.425}, "mean_of_all_stacks": {"electron_barrier_ev": 2.922, "hole_barrier_ev": 3.078, "percent_with_a_gap": 100.0}, "partly_crystallised": false, "strongest_bragg_peak_of_the_cations": 0.253, "mean_atom_of_the_channel_faces": {"bonds_to_insulator_anions": 2.0, "bonds_to_insulator_cations": 0.25, "bonds_along_the_face": 0.0, "share_with_under_four_bonds": 0.0}, "largest_force_left_ev_angstrom": 0.297, "quench_ps": 14.1, "structure_from_learned_potential": {"lattice_angstrom": [[11.592, 0.0, 0.0], [0.0, 11.592, 0.0], [0.0, 0.0, 32.107]], "sites_fractional": [["Ge", 0.9918, 0.9413, 0.4574], ["Ge", 0.2634, 0.2793, 0.4612], ["Ge", 0.0289, 0.511, 0.4606], ["Ge", 0.2247, 0.7279, 0.459], ["Ge", 0.5356, 0.026, 0.4604], ["Ge", 0.7368, 0.2388, 0.4522], ["Ge", 0.5069, 0.4716, 0.4583], ["Ge", 0.7499, 0.753, 0.4544], ["Ge", 0.1351, 0.3839, 0.4102], ["Sn", 0.3689, 0.1199, 0.4148], ["Ge", 0.1254, 0.8552, 0.4066], ["Sn", 0.3854, 0.6252, 0.4143], ["Ge", 0.6208, 0.3606, 0.4048], ["Sn", 0.897, 0.119, 0.4147], ["Ge", 0.6272, 0.8819, 0.4104], ["Sn", 0.8708, 0.6051, 0.4112], ["Ge", 0.0106, 0.2574, 0.3646], ["Ge", 0.2436, 0.9918, 0.364], ["Ge", 0.9951, 0.7416, 0.3619], ["Ge", 0.2549, 0.5027, 0.3628], ["Ge", 0.4918, 0.2442, 0.3615], ["Ge", 0.7545, 0.002, 0.3642], ["Ge", 0.5056, 0.7578, 0.3641], ["Ge", 0.741, 0.4887, 0.3614], ["Ge", 0.125, 0.125, 0.3174], ["Ge", 0.375, 0.375, 0.3174], ["Ge", 0.125, 0.625, 0.3174], ["Ge", 0.375, 0.875, 0.3174], ["Ge", 0.625, 0.125, 0.3174], ["Ge", 0.875, 0.375, 0.3174], ["Ge", 0.625, 0.625, 0.3174], ["Ge", 0.875, 0.875, 0.3174], ["Ge", 0.0041, 0.9959, 0.2738], ["Ge", 0.2459, 0.2541, 0.2738], ["Ge", 0.0041, 0.4959, 0.2738], ["Ge", 0.2459, 0.7541, 0.2738], ["Ge", 0.5041, 0.9959, 0.2738], ["Ge", 0.7459, 0.2541, 0.2738], ["Ge", 0.5041, 0.4959, 0.2738], ["Ge", 0.7459, 0.7541, 0.2738], ["Ge", 0.125, 0.375, 0.2271], ["Sn", 0.375, 0.125, 0.2271], ["Ge", 0.125, 0.875, 0.2271], ["Sn", 0.375, 0.625, 0.2271], ["Ge", 0.625, 0.375, 0.2271], ["Sn", 0.875, 0.125, 0.2271], ["Ge", 0.625, 0.875, 0.2271], ["Sn", 0.875, 0.625, 0.2271], ["Ge", 0.0041, 0.2541, 0.1805], ["Ge", 0.2459, 0.9959, 0.1805], ["Ge", 0.0041, 0.7541, 0.1805], ["Ge", 0.2459, 0.4959, 0.1805], ["Ge", 0.5041, 0.2541, 0.1805], ["Ge", 0.7459, 0.9959, 0.1805], ["Ge", 0.5041, 0.7541, 0.1805], ["Ge", 0.7459, 0.4959, 0.1805], ["Ge", 0.125, 0.125, 0.1369], ["Ge", 0.375, 0.375, 0.1369], ["Ge", 0.125, 0.625, 0.1369], ["Ge", 0.375, 0.875, 0.1369], ["Ge", 0.625, 0.125, 0.1369], ["Ge", 0.875, 0.375, 0.1369], ["Ge", 0.625, 0.625, 0.1369], ["Ge", 0.875, 0.875, 0.1369], ["Ge", 0.993, 0.0103, 0.0928], ["Ge", 0.2503, 0.2489, 0.0941], ["Ge", 0.0121, 0.4877, 0.0915], ["Ge", 0.2453, 0.7558, 0.093], ["Ge", 0.5122, 0.9903, 0.0943], ["Ge", 0.7467, 0.2581, 0.0897], ["Ge", 0.4988, 0.5038, 0.0932], ["Ge", 0.7598, 0.742, 0.0962], ["Ge", 0.1413, 0.3711, 0.045], ["Sn", 0.374, 0.1116, 0.049], ["Ge", 0.1204, 0.8854, 0.0529], ["Sn", 0.3777, 0.6362, 0.0438], ["Ge", 0.6263, 0.3932, 0.0467], ["Sn", 0.879, 0.1409, 0.0377], ["Ge", 0.6531, 0.8756, 0.0543], ["Sn", 0.8763, 0.6107, 0.0459], ["Ge", 0.0449, 0.2452, 0.9924], ["Ge", 0.2255, 0.0018, 0.0014], ["Ge", 0.9924, 0.7718, 0.0097], ["Ge", 0.2719, 0.4831, 0.997], ["Ge", 0.484, 0.2745, 0.0113], ["Ge", 0.7729, 0.9709, 0.999], ["Ge", 0.5348, 0.7661, 0.0085], ["Ge", 0.717, 0.5346, 0.9947], ["O", 0.2315, 0.2763, 0.5151], ["O", 0.8849, 0.8666, 0.984], ["O", 0.3258, 0.4579, 0.7614], ["Mg", 0.8742, 0.5339, 0.5932], ["O", 0.0088, 0.4438, 0.5089], ["Mg", 0.4395, 0.0811, 0.5654], ["O", 0.2798, 0.2203, 0.7249], ["O", 0.4863, 0.2931, 0.5637], ["O", 0.4995, 0.4722, 0.9018], ["Mg", 0.3362, 0.9586, 0.6392], ["Mg", 0.8599, 0.026, 0.6768], ["O", 0.6537, 0.414, 0.7115], ["O", 0.5243, 0.2061, 0.9636], ["Mg", 0.3745, 0.3905, 0.5323], ["O", 0.4506, 0.6823, 0.5772], ["Mg", 0.0037, 0.3663, 0.806], ["O", 0.7826, 0.7886, 0.8997], ["O", 0.0538, 0.5052, 0.6014], ["O", 0.5254, 0.4764, 0.6319], ["O", 0.2561, 0.5046, 0.543], ["O", 0.1623, 0.7668, 0.5832], ["O", 0.2165, 0.0853, 0.8749], ["O", 0.2464, 0.3343, 0.6028], ["Zr", 0.4526, 0.4329, 0.7206], ["O", 0.4194, 0.7707, 0.7764], ["O", 0.7109, 0.1559, 0.7799], ["O", 0.582, 0.2268, 0.6513], ["O", 0.7027, 0.9936, 0.9521], ["Zr", 0.6584, 0.3483, 0.5462], ["Mg", 0.5741, 0.5112, 0.8385], ["Mg", 0.1305, 0.037, 0.9214], ["O", 0.0752, 0.2231, 0.7638], ["O", 0.4732, 0.9893, 0.9019], ["Zr", 0.445, 0.3024, 0.6272], ["O", 0.7749, 0.2664, 0.8755], ["Mg", 0.3547, 0.563, 0.8925], ["Mg", 0.6876, 0.1098, 0.6203], ["O", 0.7167, 0.1981, 0.5647], ["O", 0.3866, 0.3762, 0.9843], ["O", 0.8079, 0.1704, 0.706], ["O", 0.1944, 0.5419, 0.8658], ["O", 0.8543, 0.419, 0.6428], ["Mg", 0.858, 0.1075, 0.8735], ["O", 0.7457, 0.3397, 0.4927], ["O", 0.5029, 0.2679, 0.7393], ["Zr", 0.1535, 0.1093, 0.7108], ["Zr", 0.0346, 0.6273, 0.8338], ["O", 0.5476, 0.767, 0.8966], ["O", 0.4802, 0.8843, 0.9803], ["O", 0.9979, 0.0286, 0.7204], ["O", 0.2443, 0.9356, 0.9529], ["Zr", 0.0996, 0.638, 0.7312], ["Zr", 0.83, 0.7292, 0.7063], ["O", 0.9692, 0.9973, 0.9069], ["Zr", 0.412, 0.1267, 0.7536], ["Mg", 0.9652, 0.8791, 0.7868], ["O", 0.9686, 0.4787, 0.8642], ["Zr", 0.4458, 0.3217, 0.9175], ["Mg", 0.6472, 0.2232, 0.7101], ["Zr", 0.6594, 0.9758, 0.7822], ["O", 0.5141, 0.0774, 0.8082], ["O", 0.5419, 0.4876, 0.5128], ["O", 0.0167, 0.658, 0.6739], ["Mg", 0.1728, 0.6851, 0.9206], ["O", 0.1834, 0.0063, 0.6605], ["O", 0.2227, 0.5317, 0.9483], ["O", 0.1067, 0.0341, 0.5797], ["O", 0.6257, 0.6609, 0.9798], ["Mg", 0.8056, 0.4379, 0.8866], ["O", 0.8713, 0.8477, 0.4718], ["Mg", 0.0551, 0.6747, 0.614], ["Mg", 0.5432, 0.0375, 0.953], ["O", 0.2834, 0.6058, 0.6357], ["Zr", 0.7418, 0.4552, 0.7619], ["Zr", 0.172, 0.1689, 0.6139], ["O", 0.9036, 0.7094, 0.5837], ["O", 0.0829, 0.508, 0.7847], ["O", 0.7138, 0.5691, 0.8654], ["Mg", 0.6533, 0.9043, 0.8842], ["Zr", 0.1275, 0.1218, 0.8201], ["O", 0.0536, 0.9365, 0.5072], ["Zr", 0.6496, 0.2143, 0.8356], ["O", 0.5761, 0.0138, 0.5886], ["O", 0.4224, 0.5957, 0.8357], ["O", 0.982, 0.7714, 0.7405], ["Mg", 0.3938, 0.8552, 0.9286], ["O", 0.7187, 0.7133, 0.5061], ["Zr", 0.8871, 0.1493, 0.7605], ["Zr", 0.2632, 0.8519, 0.7717], ["O", 0.0893, 0.2232, 0.6656], ["O", 0.1739, 0.7009, 0.7955], ["O", 0.3942, 0.3663, 0.4707], ["Zr", 0.9367, 0.8313, 0.9161], ["Mg", 0.191, 0.3616, 0.7406], ["O", 0.2947, 0.9967, 0.7362], ["Mg", 0.7419, 0.6996, 0.8273], ["Mg", 0.2085, 0.4569, 0.6469], ["Mg", 0.6929, 0.4841, 0.6508], ["O", 0.7581, 0.5036, 0.9445], ["O", 0.6767, 0.8064, 0.7298], ["O", 0.635, 0.3756, 0.8101], ["O", 0.0411, 0.3163, 0.9444], ["Mg", 0.6749, 0.0396, 0.5393], ["O", 0.6589, 0.1184, 0.4768], ["O", 0.1045, 0.2908, 0.8473], ["O", 0.4857, 0.6032, 0.705], ["O", 0.1221, 0.9538, 0.7962], ["O", 0.867, 0.1149, 0.6257], ["O", 0.652, 0.7634, 0.5874], ["O", 0.1083, 0.6374, 0.4757], ["Mg", 0.5058, 0.8538, 0.5867], ["O", 0.6546, 0.5981, 0.7846], ["O", 0.3434, 0.9042, 0.8338], ["O", 0.2699, 0.7835, 0.5074], ["O", 0.4959, 0.2169, 0.8722], ["O", 0.863, 0.3349, 0.7766], ["O", 0.3419, 0.9402, 0.5765], ["O", 0.8622, 0.561, 0.7302], ["Zr", 0.7836, 0.8301, 0.6143], ["O", 0.7108, 0.0415, 0.8534], ["Mg", 0.2887, 0.6602, 0.56], ["Mg", 0.5835, 0.9029, 0.6869], ["O", 0.6211, 0.8335, 0.8226], ["Mg", 0.9289, 0.2661, 0.6348], ["O", 0.0346, 0.2535, 0.5824], ["O", 0.7588, 0.66, 0.6559], ["O", 0.9525, 0.1173, 0.8235], ["Mg", 0.5541, 0.6979, 0.7495], ["O", 0.3529, 0.3855, 0.6745], ["O", 0.1285, 0.1146, 0.9792], ["Zr", 0.4425, 0.6411, 0.6408], ["O", 0.8282, 0.9704, 0.7722], ["O", 0.3541, 0.1388, 0.6196], ["O", 0.1173, 0.4714, 0.7011], ["O", 0.9055, 0.8566, 0.6666], ["O", 0.8217, 0.9418, 0.5618], ["O", 0.5079, 0.9968, 0.5126], ["O", 0.0504, 0.7403, 0.9607], ["Zr", 0.3862, 0.0678, 0.8541], ["Mg", 0.6682, 0.6539, 0.915], ["O", 0.1993, 0.7767, 0.7175], ["O", 0.2845, 0.3338, 0.9048], ["O", 0.7111, 0.9543, 0.6537], ["Mg", 0.2729, 0.5567, 0.8064], ["Mg", 0.939, 0.0728, 0.574], ["Zr", 0.4512, 0.7682, 0.8431], ["Mg", 0.6137, 0.6296, 0.5497], ["Zr", 0.1249, 0.3951, 0.8937], ["Mg", 0.9557, 0.4963, 0.6807], ["O", 0.5548, 0.0224, 0.7306], ["O", 0.3249, 0.7277, 0.9004], ["O", 0.4572, 0.8339, 0.6507], ["O", 0.0533, 0.7415, 0.8828], ["Mg", 0.8641, 0.7965, 0.5313], ["O", 0.7177, 0.4905, 0.5745], ["Zr", 0.1204, 0.4006, 0.5558], ["O", 0.302, 0.1502, 0.8043], ["Mg", 0.0611, 0.8679, 0.6918], ["Zr", 0.1886, 0.9013, 0.5498], ["O", 0.9061, 0.7299, 0.8175]]}, "structure_after_r2scan": {"lattice_angstrom": [[11.592, 0.0, 0.0], [0.0, 11.592, 0.0], [0.0, 0.0, 32.107]], "sites_fractional": [["Ge", 0.9966, 0.9403, 0.453], ["Ge", 0.258, 0.2872, 0.4576], ["Ge", 0.0263, 0.5145, 0.456], ["Ge", 0.2206, 0.7313, 0.4529], ["Ge", 0.5288, 0.0302, 0.4551], ["Ge", 0.733, 0.2404, 0.446], ["Ge", 0.4981, 0.4695, 0.4531], ["Ge", 0.7423, 0.7623, 0.4511], ["Ge", 0.1336, 0.3893, 0.407], ["Sn", 0.3618, 0.1263, 0.413], ["Ge", 0.1243, 0.8553, 0.4014], ["Sn", 0.3837, 0.6261, 0.4121], ["Ge", 0.6139, 0.3604, 0.4012], ["Sn", 0.8996, 0.1226, 0.4139], ["Ge", 0.6212, 0.8855, 0.4073], ["Sn", 0.8614, 0.6076, 0.4116], ["Ge", 0.0114, 0.2584, 0.3627], ["Ge", 0.2435, 0.993, 0.3617], ["Ge", 0.9901, 0.7387, 0.3605], ["Ge", 0.2553, 0.5039, 0.3607], ["Ge", 0.4891, 0.2423, 0.359], ["Ge", 0.7555, 0.003, 0.3634], ["Ge", 0.5045, 0.7577, 0.362], ["Ge", 0.7395, 0.4883, 0.36], ["Ge", 0.125, 0.125, 0.3174], ["Ge", 0.375, 0.375, 0.3174], ["Ge", 0.125, 0.625, 0.3174], ["Ge", 0.375, 0.875, 0.3174], ["Ge", 0.625, 0.125, 0.3174], ["Ge", 0.875, 0.375, 0.3174], ["Ge", 0.625, 0.625, 0.3174], ["Ge", 0.875, 0.875, 0.3174], ["Ge", 0.0041, 0.9959, 0.2738], ["Ge", 0.2459, 0.2541, 0.2738], ["Ge", 0.0041, 0.4959, 0.2738], ["Ge", 0.2459, 0.7541, 0.2738], ["Ge", 0.5041, 0.9959, 0.2738], ["Ge", 0.7459, 0.2541, 0.2738], ["Ge", 0.5041, 0.4959, 0.2738], ["Ge", 0.7459, 0.7541, 0.2738], ["Ge", 0.125, 0.375, 0.2271], ["Sn", 0.375, 0.125, 0.2271], ["Ge", 0.125, 0.875, 0.2271], ["Sn", 0.375, 0.625, 0.2271], ["Ge", 0.625, 0.375, 0.2271], ["Sn", 0.875, 0.125, 0.2271], ["Ge", 0.625, 0.875, 0.2271], ["Sn", 0.875, 0.625, 0.2271], ["Ge", 0.0041, 0.2541, 0.1805], ["Ge", 0.2459, 0.9959, 0.1805], ["Ge", 0.0041, 0.7541, 0.1805], ["Ge", 0.2459, 0.4959, 0.1805], ["Ge", 0.5041, 0.2541, 0.1805], ["Ge", 0.7459, 0.9959, 0.1805], ["Ge", 0.5041, 0.7541, 0.1805], ["Ge", 0.7459, 0.4959, 0.1805], ["Ge", 0.125, 0.125, 0.1369], ["Ge", 0.375, 0.375, 0.1369], ["Ge", 0.125, 0.625, 0.1369], ["Ge", 0.375, 0.875, 0.1369], ["Ge", 0.625, 0.125, 0.1369], ["Ge", 0.875, 0.375, 0.1369], ["Ge", 0.625, 0.625, 0.1369], ["Ge", 0.875, 0.875, 0.1369], ["Ge", 0.9935, 0.0102, 0.0929], ["Ge", 0.2484, 0.2496, 0.0933], ["Ge", 0.0097, 0.4881, 0.0907], ["Ge", 0.2446, 0.7555, 0.0928], ["Ge", 0.5101, 0.9916, 0.0938], ["Ge", 0.7466, 0.2587, 0.0894], ["Ge", 0.4981, 0.5035, 0.0926], ["Ge", 0.7572, 0.7442, 0.0958], ["Ge", 0.1395, 0.3706, 0.0432], ["Sn", 0.3713, 0.1111, 0.047], ["Ge", 0.12, 0.8864, 0.0522], ["Sn", 0.3759, 0.6358, 0.0425], ["Ge", 0.6238, 0.3911, 0.0454], ["Sn", 0.8773, 0.1383, 0.0369], ["Ge", 0.6487, 0.8759, 0.0531], ["Sn", 0.8735, 0.6133, 0.0445], ["Ge", 0.0432, 0.2412, 0.9914], ["Ge", 0.2234, 0.9996, 0.9992], ["Ge", 0.9882, 0.7766, 0.0094], ["Ge", 0.2726, 0.4819, 0.9953], ["Ge", 0.4821, 0.2725, 0.0094], ["Ge", 0.7681, 0.9707, 0.9973], ["Ge", 0.5339, 0.7636, 0.0069], ["Ge", 0.7144, 0.5328, 0.9934], ["O", 0.2138, 0.2705, 0.509], ["O", 0.8779, 0.8647, 0.9822], ["O", 0.312, 0.4305, 0.7592], ["Mg", 0.822, 0.6046, 0.5906], ["O", 0.0002, 0.4403, 0.5018], ["Mg", 0.4472, 0.0517, 0.5643], ["O", 0.2705, 0.2013, 0.7212], ["O", 0.4804, 0.3435, 0.5595], ["O", 0.4837, 0.4625, 0.8976], ["Mg", 0.3148, 0.8917, 0.6362], ["Mg", 0.8447, 0.0004, 0.6804], ["O", 0.6495, 0.3955, 0.7137], ["O", 0.5179, 0.202, 0.9613], ["Mg", 0.3297, 0.3778, 0.536], ["O", 0.4609, 0.6688, 0.5741], ["Mg", 0.9906, 0.3576, 0.8083], ["O", 0.7736, 0.7838, 0.8972], ["O", 0.0002, 0.52, 0.5957], ["O", 0.5464, 0.4652, 0.6296], ["O", 0.2222, 0.5068, 0.5417], ["O", 0.1729, 0.7628, 0.5853], ["O", 0.2063, 0.0672, 0.871], ["O", 0.2219, 0.3445, 0.598], ["Zr", 0.4446, 0.4054, 0.7217], ["O", 0.4038, 0.7505, 0.7718], ["O", 0.7014, 0.1527, 0.7756], ["O", 0.5907, 0.2266, 0.6491], ["O", 0.699, 0.9948, 0.9502], ["Zr", 0.6498, 0.366, 0.5398], ["Mg", 0.5638, 0.5018, 0.8369], ["Mg", 0.1236, 0.0299, 0.9196], ["O", 0.0622, 0.2, 0.7598], ["O", 0.4712, 0.9819, 0.8986], ["Zr", 0.4592, 0.3019, 0.6215], ["O", 0.7644, 0.2576, 0.8719], ["Mg", 0.3437, 0.5592, 0.8891], ["Mg", 0.6841, 0.1156, 0.617], ["O", 0.6848, 0.2074, 0.562], ["O", 0.3868, 0.3761, 0.9824], ["O", 0.8191, 0.1601, 0.702], ["O", 0.1886, 0.5201, 0.8621], ["O", 0.8475, 0.3615, 0.6483], ["Mg", 0.8471, 0.0971, 0.871], ["O", 0.7404, 0.3354, 0.4873], ["O", 0.4969, 0.2398, 0.7339], ["Zr", 0.1528, 0.0833, 0.702], ["Zr", 0.03, 0.6161, 0.8337], ["O", 0.5376, 0.7562, 0.8925], ["O", 0.4798, 0.8762, 0.9759], ["O", 0.0033, 0.9949, 0.7088], ["O", 0.242, 0.9308, 0.951], ["Zr", 0.0636, 0.61, 0.7298], ["Zr", 0.8153, 0.7, 0.6952], ["O", 0.9622, 0.9874, 0.9043], ["Zr", 0.4, 0.105, 0.7504], ["Mg", 0.948, 0.864, 0.7811], ["O", 0.9596, 0.4641, 0.8618], ["Zr", 0.4342, 0.3132, 0.9159], ["Mg", 0.652, 0.213, 0.7098], ["Zr", 0.651, 0.9741, 0.7836], ["O", 0.5062, 0.0779, 0.8062], ["O", 0.563, 0.5068, 0.4999], ["O", 0.0109, 0.6556, 0.668], ["Mg", 0.1684, 0.6866, 0.9225], ["O", 0.2124, 0.0162, 0.6483], ["O", 0.2261, 0.531, 0.9462], ["O", 0.1172, 0.0339, 0.5695], ["O", 0.6229, 0.6582, 0.9778], ["Mg", 0.7974, 0.429, 0.8855], ["O", 0.8675, 0.8558, 0.4605], ["Mg", 0.0361, 0.6861, 0.6074], ["Mg", 0.5372, 0.0327, 0.9508], ["O", 0.3032, 0.5846, 0.6302], ["Zr", 0.7433, 0.4499, 0.7601], ["Zr", 0.1788, 0.1677, 0.6062], ["O", 0.9029, 0.754, 0.5772], ["O", 0.0693, 0.489, 0.7822], ["O", 0.7046, 0.5593, 0.8633], ["Mg", 0.6408, 0.8957, 0.8813], ["Zr", 0.1171, 0.101, 0.816], ["O", 0.0434, 0.9098, 0.5042], ["Zr", 0.6362, 0.2119, 0.8322], ["O", 0.6002, 0.9864, 0.5819], ["O", 0.4121, 0.5857, 0.8315], ["O", 0.949, 0.7541, 0.7355], ["Mg", 0.3937, 0.8445, 0.9245], ["O", 0.7159, 0.7379, 0.5038], ["Zr", 0.8804, 0.145, 0.7602], ["Zr", 0.2464, 0.8304, 0.7664], ["O", 0.0895, 0.2028, 0.6598], ["O", 0.1588, 0.6816, 0.793], ["O", 0.3834, 0.3762, 0.4721], ["Zr", 0.9281, 0.8233, 0.9147], ["Mg", 0.1712, 0.3394, 0.7374], ["O", 0.2867, 0.973, 0.7303], ["Mg", 0.7355, 0.6888, 0.8247], ["Mg", 0.2221, 0.4461, 0.6488], ["Mg", 0.7016, 0.434, 0.6536], ["O", 0.7517, 0.4999, 0.9429], ["O", 0.6614, 0.7607, 0.7134], ["O", 0.6197, 0.3678, 0.8063], ["O", 0.0287, 0.3099, 0.9434], ["Mg", 0.6753, 0.056, 0.5311], ["O", 0.6593, 0.1142, 0.4673], ["O", 0.0932, 0.2713, 0.8457], ["O", 0.4766, 0.5739, 0.7038], ["O", 0.1082, 0.9352, 0.7915], ["O", 0.8624, 0.0757, 0.6209], ["O", 0.6705, 0.7534, 0.5914], ["O", 0.1013, 0.6449, 0.4693], ["Mg", 0.5143, 0.8319, 0.5875], ["O", 0.6516, 0.5891, 0.7817], ["O", 0.342, 0.898, 0.8282], ["O", 0.2673, 0.805, 0.4971], ["O", 0.4841, 0.2114, 0.8699], ["O", 0.8544, 0.3215, 0.7775], ["O", 0.3516, 0.9164, 0.5755], ["O", 0.87, 0.545, 0.7285], ["Zr", 0.7734, 0.8849, 0.6039], ["O", 0.7015, 0.0305, 0.8485], ["Mg", 0.2913, 0.6359, 0.5703], ["Mg", 0.5757, 0.8866, 0.6856], ["O", 0.6122, 0.8216, 0.8177], ["Mg", 0.918, 0.2183, 0.6493], ["O", 0.0283, 0.2424, 0.5761], ["O", 0.784, 0.5876, 0.6498], ["O", 0.941, 0.0963, 0.8205], ["Mg", 0.5426, 0.6783, 0.7456], ["O", 0.362, 0.3665, 0.6697], ["O", 0.1258, 0.111, 0.9766], ["Zr", 0.4636, 0.6177, 0.6401], ["O", 0.8151, 0.9635, 0.763], ["O", 0.3633, 0.1619, 0.5993], ["O", 0.1096, 0.4608, 0.6955], ["O", 0.8734, 0.8385, 0.6586], ["O", 0.8225, 0.9725, 0.5469], ["O", 0.5033, 0.011, 0.5078], ["O", 0.0465, 0.7426, 0.9607], ["Zr", 0.3768, 0.0596, 0.8516], ["Mg", 0.6612, 0.6483, 0.9127], ["O", 0.1725, 0.7573, 0.7157], ["O", 0.27, 0.3089, 0.9067], ["O", 0.6906, 0.968, 0.6548], ["Mg", 0.2632, 0.5386, 0.8023], ["Mg", 0.9478, 0.0863, 0.568], ["Zr", 0.4413, 0.7583, 0.8378], ["Mg", 0.6117, 0.6366, 0.542], ["Zr", 0.1171, 0.3778, 0.8912], ["Mg", 0.9477, 0.4887, 0.6585], ["O", 0.5428, 0.991, 0.733], ["O", 0.3128, 0.7243, 0.8952], ["O", 0.4588, 0.8071, 0.6486], ["O", 0.0441, 0.7256, 0.8836], ["Mg", 0.883, 0.8282, 0.5229], ["O", 0.7156, 0.5065, 0.5628], ["Zr", 0.0814, 0.4074, 0.5573], ["O", 0.29, 0.132, 0.8004], ["Mg", 0.0302, 0.8318, 0.689], ["Zr", 0.1946, 0.8909, 0.5466], ["O", 0.9015, 0.7173, 0.8162]]}, "definitions": "The barrier for holes is the channel's valence edge less the insulator's, and that for electrons is the insulator's conduction edge less the channel's. By our own rule, the glass's valence edge passes over one filled level for every 20 anions, which in oxides usually puts it 0.2 to 0.7 eV under the highest, and with nitrogen can put it further. Its conduction edge passes over up to as many empty levels that are spread over fewer than ten atoms.", "notes_on_the_results": {"caveats": ["The channel has next to no gap in this calculation, and any that the real one has would lower the barrier for electrons."]}, "run_times": ["r²SCAN and HSE06 on the channel's crystal in our DFT code (8 atoms): 55 s on 16 vCPUs (Intel Xeon).", "melt, quench and vibrations of the glass with PET-MAD, 6 runs (113 atoms): 1,947 to 2,046 s each on 4 vCPUs (AMD EPYC).", "r²SCAN relaxation of the glass in our DFT code, 6 runs (113 atoms): 136 to 338 s each on 16 vCPUs (AMD EPYC, Intel Xeon).", "levels of the glass in our DFT code, once with HSE06 and twice with dielectric-dependent PBE0, 6 runs (113 atoms): 216 to 600 s each on 16 vCPUs (AMD EPYC, Intel Xeon).", "melt and quench of the insulator on the channel with PET-MAD, 10 runs (248 atoms): 419 to 1,731 s each on 16 vCPUs (AMD EPYC, Intel Xeon).", "r²SCAN relaxation of the stack in our DFT code, 10 runs (248 atoms): 406 to 639 s each on 16 vCPUs (Intel Xeon)."]}